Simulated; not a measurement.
{"formula": "K2Sn(AsO4)2", "space_group": "P-3", "property": "Mössbauer parameters", "of": {"nucleus": "119Sn"}, "method": {"name": "r²SCAN", "program": "dft", "known_error": "In our tests its isomer shifts missed 27 measured ones by 0.12 mm/s on average, and its splittings were typically a quarter off, and too large for tin(II)."}, "notes": ["The parameters are for atoms at rest. Velocities are for the γ ray of 23.87 keV. The splitting has the sign of eQVzz, for the excited level's tabulated quadrupole moment Q of −132 mb (Stone, IAEA, INDC(NDS)-0833, 2021).", "The isomer shift is against CaSnO₃ or SnO₂, from the density at the nucleus by a straight line that is fitted to the measured shifts of 27 sites. How well it ranks similar crystals hasn't been tested.", "Spin–orbit coupling is left out, which can move the gradients at and beside Sn. In our tests it moved some heavy elements' by next to nothing, and Bi's in Bi₂Se₃ by over half.", "The remaining notes are on the crystal's structure and ground state.", "The gap in r²SCAN is typically 20 to 30% too narrow, by our tests."], "values": {"sites": {"Sn": {"isomer_shift_mm_per_s": -0.08, "quadrupole_splitting_mm_per_s": 0.07, "Vzz_1e21_V_per_m2": -0.79, "asymmetry": 0, "Vzz_axis": "along c"}}}, "structure": {"cell": {"a": 5.128, "c": 9.375}, "sites": [["K", "2d", "1/3", "2/3", 0.3578], ["Sn", "1a", 0, 0, 0], ["As", "2d", "1/3", "2/3", 0.8148], ["O", "2d", "1/3", "2/3", 0.6374], ["O", "6g", 0.0336, 0.3382, 0.8706]], "relaxed_in": "r²SCAN", "starting_structure": "a guess, made by putting other elements into another crystal's structure, and relaxing or resizing it with learned potentials"}, "ground_state": {"method": "r²SCAN", "program": "dft", "energy_above_hull_meV_per_atom": 0, "magnetic_order": "none"}, "notes_on_the_results": {"notes": ["By Löwdin's projections, Sn's valence shell holds 0.78 s and 1.40 p electrons, of which the p orbital along the axis of Vzz holds 0.47 electrons, and the two across it 0.46 each on average. These counts move charge from anions to cations, so they compare only between sites with like neighbours, and to about 0.03 electron. In our tests an imbalance of under 0.2 electron followed the gradient poorly. In a few test crystals an s electron was worth about +3.6 mm/s of shift, and a p electron −0.4."]}, "run_times": {"this_property": ["r²SCAN single point with electric field gradients (13 atoms, 243 k-points): 26 s on 4 vCPUs (Intel Xeon).", "r²SCAN single point (13 atoms, 243 k-points): 40 s on 4 vCPUs (Intel Xeon).", "Together these used 4.4 vCPU-minutes."]}}